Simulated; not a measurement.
{"formula": "Li3PO4", "space_group": "Pmn2_1", "property": "band gap under pressure", "method": {"name": "r²SCAN, from cells of slightly less and more volume with the shape and atoms relaxed, at 0 K", "program": "dft", "known_error": "In our tests of r²SCAN on nine mostly stiff crystals without moments, the gap's dE/d ln V was on average 1.0 eV from the measured one and its dE/dP 7 meV per GPa, though a soft crystal's error per GPa can be many times that."}, "notes": ["The remaining notes are on the crystal's structure and ground state.", "The gap in r²SCAN is typically 20 to 30% too narrow, by our tests."], "values": {"gap_slope_with_pressure_meV_per_GPa": 84.5, "gap_slope_with_log_volume_eV": -6.53, "least_direct_gap_slope_with_log_volume_eV": -6.66, "hydrostatic_bulk_modulus_GPa": 77.3}, "structure": {"cell": {"a": 6.086, "b": 5.213, "c": 4.83}, "sites": [["Li", "2a", 0, 0.1581, 0], ["Li", "4b", 0.2473, 0.3272, 0.5009], ["P", "2a", 0, 0.8254, 0.509], ["O", "2a", 0, 0.1065, 0.4072], ["O", "2a", 0, 0.8198, 0.8285], ["O", "4b", 0.2082, 0.6865, 0.4026]], "relaxed_in": "r²SCAN", "starting_structure": "a measured one from the Crystallography Open Database"}, "ground_state": {"method": "r²SCAN", "program": "dft", "energy_above_hull_meV_per_atom": 0, "band_gap_eV": 6.83, "magnetic_order": "none"}, "notes_on_the_results": {"notes": ["With 2% less and more volume (steps of 0.02 in ln V), and the shape and atoms relaxed, the pressure changes by +1.62 and −1.47 GPa, which is a bulk modulus of 77.3 GPa. Each 1% of volume changes a by 0.33%, b by 0.33% and c by 0.34%.", "The r²SCAN gap changes by +132 meV when squeezed and by −129 meV when stretched, so dE/d ln V is −6.53 eV and dE/dP is 84.5 meV per GPa.", "The least direct gap changes by +134 meV when squeezed and by −132 meV when stretched, so its dE/d ln V is −6.66 eV and its dE/dP is 86.1 meV per GPa."]}, "run_times": {"this_property": ["r²SCAN relaxation in a fixed cell, 6 runs (16 atoms, 240 k-points): from 8 s (1 step) to 17 s (5 steps) on 16 vCPUs (AMD EPYC), summing to 73 s.", "r²SCAN single point with band energies, 3 runs (16 atoms, 72 k-points, bands at 54 k-points): 14 to 15 s each on 4 vCPUs (AMD EPYC), summing to 44 s.", "Together these used 22 vCPU-minutes."]}}